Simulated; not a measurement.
{"formula": "CsPu2O6", "space_group": "P-1", "property": "relaxed structure and formation energy", "method": {"name": "r²SCAN", "program": "dft", "known_error": "On compounds of Pa to Cm in our tests, with or without rVV10, it missed over 50 measured formation enthalpies by 0.07 to 0.08 eV per atom and 147 volumes by 2.2% on average."}, "notes": ["A learned potential took the relaxation's first steps, and DFT finished it. No distortion of lower symmetry was looked for, except any that an order of spins or orbitals brings, so the crystal may be unstable against one.", "In our tests the cohesive energies of Th to Cm missed by up to 1 eV per atom.", "The density takes Pu's mass number as 244.", "A label such as Pu1 counts that element's sites, in the structure's order.", "The formation energy is relative to bcc Cs, distorted δ-Pu (not its usual form, antiferromagnetic in r²SCAN, unlike the real metal) and O₂ molecules.", "A partly filled 5f shell has several states in r²SCAN, and a calculation can end in one that is up to 0.1 eV per atom above the lowest, with another gap and another ranking of the magnetic orders. An order of the 5f electrons can distort a crystal far more here than it really does: in our tests it strained a cubic one by 3.5%.", "The moments on plutonium are the spins alone, without the orbital moment, which opposes the spin and is usually as large or larger. The real moments on plutonium, and their order, may be quite different, or they may vanish.", "Plutonium has no stable isotope, so this crystal is radioactive.", "r²SCAN can choose the wrong magnetic order, or give one to a crystal that really has none."], "values": {"formation_energy_eV_per_atom": -2.751, "cohesive_energy_eV_per_atom": 5.44, "band_gap_eV": 0.75, "gap_is_direct": false, "least_direct_gap_eV": 0.8, "density_g_per_cm3": 6.84, "volume_Å3_per_atom": 19.33, "magnetic_order": "ferromagnetic", "kind_of_order_is_decided_in_this_method": true, "net_moment_μB_per_formula_unit": 5.0, "dimensions_of_bonding": 3, "is_polar": false, "nearest_neighbours_Å": {"Pu–O": 1.88, "Cs–O": 3.37}, "neighbours": {"Cs": "18 O at 3.37 to 4.18 Å", "Pu1 and Pu3": "6 O (2 at 1.88 to 1.89 and 4 at 2.22 to 2.34 Å, the nearest two 180° apart) [PuO₆ octahedron, uneven bonds]", "Pu2 and Pu4": "6 O (4 at 1.93 to 2.00 and 2 at 2.30 to 2.35 Å) [PuO₆ octahedron, uneven bonds, angles 87 to 93°]", "O1 and O2": "2 Pu (1 at 1.89 to 1.98 and 1 at 2.24 to 2.34 Å) (137 to 138° apart) and 2 Cs at 3.47 to 3.88 Å", "O3 and O4": "2 Pu (1 at 1.88 to 1.93 and 1 at 2.30 to 2.35 Å) (137 to 138° apart) and 3 Cs (1 at 3.39 to 3.51 and 2 at 3.96 to 4.07 Å)", "O5": "2 Pu at 1.94 and 2.29 Å (139° apart) and 2 Cs at 3.37 and 3.86 Å", "O6": "2 Pu at 2.00 and 2.22 Å (138° apart) and 2 Cs at 3.44 and 3.92 Å"}, "shortest_distances_of_other_pairs_Å": {"Pu–Pu": 3.94}}, "structure": {"cell": {"a": 7.881, "b": 7.885, "c": 7.888, "alpha": 90.08, "beta": 119.88, "gamma": 119.79}, "sites": [["Cs", "2i", 0.2461, 0.6095, 0.3714], ["Pu", "1a", 0, 0, 0], ["Pu", "1b", 0, 0, 0.5], ["Pu", "1d", 0.5, 0, 0], ["Pu", "1e", 0.5, 0.5, 0], ["O", "2i", 0.1337, 0.0683, 0.3348], ["O", "2i", 0.21, 0.9217, 0.0584], ["O", "2i", 0.2122, 0.2908, 0.6586], ["O", "2i", 0.2844, 0.9342, 0.7138], ["O", "2i", 0.2903, 0.3391, 0.0823], ["O", "2i", 0.3675, 0.6688, 0.9426]], "relaxed_in": "r²SCAN", "before_relaxation": {"source": "a calculated one from the Alexandria database", "space_group": "Fd-3m", "origin_choice": 2, "cell": {"a": 11.117}, "sites": [["Cs", "8a", 0.125, 0.125, 0.125], ["Pu", "16d", 0.5, 0.5, 0.5], ["O", "48f", 0.4345, 0.125, 0.125]]}}, "notes_on_the_results": {"notes": ["The crystal's relaxation began in space group Fd-3m with 18 atoms in the primitive cell, and didn't keep that symmetry.", "Through its 6 O, each Pu shares corners with 6 Pu (Pu–O–Pu 137 to 139°). That count leaves out Cs.", "No energy above the hull was calculated in this method.", "The band gap is indirect, from a point near k = (0.11, −0.23, 0.38) to the zone-boundary point k = (0.5, −0.5, 0). Both edges of the gap belong to the majority spin. The least direct gap within one spin lies at a point near k = (0.23, −0.4, 0.32). r²SCAN puts the filled 5f levels of plutonium too high and the empty ones too low, so the real gap may be much wider than r²SCAN's, as it was by 1.5 to 2 eV in our tests of three dioxides. Here k is in the reciprocal axes of the conventional cell.", "The f electrons can settle in several states here, and a plain start needn't reach the lowest. So after a first relaxation and search of the magnetic orders, the DFT code searched for it, on coarse settings and with no symmetry imposed. The r²SCAN structure and order were then found again, starting from that search's orbitals. A lower state may still exist, as in a larger cell. Each search of the orbitals was also tried with a negligible U, of 10⁻⁶ eV, which can change where it ends. The crystal isn't compared with competing phases, since their orbitals weren't searched in that way. The ground state wasn't run with spin–orbit coupling, since such a run can't be started from chosen orbitals here."]}, "run_times": {"relaxation_and_ground_state": ["The learned potential PET-OMat, first guess at the structure, which DFT may not use (18 atoms): 7 s on 4 vCPUs (Intel Xeon).", "r²SCAN single point, 48 runs: from 21 s (18 atoms, 5×5×5 k-mesh, light settings) to 54 min (36 atoms, 32 k-points, spin-polarised, light settings) on 4 vCPUs (Intel Xeon), summing to 18 h.", "r²SCAN single point, 14 runs (spin-polarised): from 24 s (18 atoms, 3×3×3 k-mesh) to 29 min (36 atoms, 72 k-points) on 16 vCPUs (Intel Xeon), summing to 76 min.", "r²SCAN single point (18 atoms, 4×4×4 k-mesh, spin-polarised): 10 min on 8 vCPUs (Intel Xeon).", "r²SCAN relaxation, 5 runs (spin-polarised): from 33 s (18 atoms, 5×5×5 k-mesh, 5 steps) to 28 min (36 atoms, 36 k-points, 7 steps) on 16 vCPUs, summing to 61 min.", "r²SCAN relaxation (18 atoms, 60 k-points, spin-polarised, 6 steps): 19 min on 4 vCPUs (Intel Xeon).", "r²SCAN search for the lowest filling of the orbitals, 2 runs (18 atoms, 2×2×2 k-mesh, spin-polarised, light settings): 2.2 to 4.7 min each on 8 vCPUs (Intel Xeon).", "r²SCAN search for the lowest filling of the orbitals, 4 runs (spin-polarised, light settings): from 3.7 min to 7.5 min (both of those: 18 atoms, 12 k-points) on 4 vCPUs (Intel Xeon), summing to 24 min.", "r²SCAN relaxation, unconverged (18 atoms, 60 k-points, spin-polarised, 30 steps): 3.7 h on 4 vCPUs (Intel Xeon).", "r²SCAN single point with band energies (18 atoms, 144 k-points, bands at 230 k-points, spin-polarised): 3.5 min on 16 vCPUs (Intel Xeon).", "r²SCAN single point with band energies (18 atoms, 144 k-points, bands at 52 k-points, spin-polarised): 17 min on 4 vCPUs (Intel Xeon).", "Together these used 129 vCPU-hours."]}}